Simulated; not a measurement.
{"formula": "K3SmAc2Te6", "space_group": "C2/m", "property": "effective masses", "method": {"name": "r²SCAN+rVV10 without spin–orbit coupling or phonons, as the bare bands' conductivity masses, averaged over each edge's carriers at 300 K", "program": "Our DFT code and BoltzTraP2 26.3.1", "known_error": "We have no test with 4f electrons in the core, and in our tests against HSE06 with spin–orbit coupling, r²SCAN's mean masses were 8% off for the electrons of 12 semiconductors and 13% off for the holes of nine, which were mostly too light."}, "notes": ["A carrier's mass is the harmonic mean over directions.", "The distance to the next band is the least at one k-point, among the states within 0.1 eV of the edge.", "Spin–orbit coupling on its heavy atoms can change the masses markedly.", "Real 4f levels, which are left out, can lie within the gap, and then take the place of a band edge.", "Coordinates of k are in the reciprocal axes of the conventional cell.", "The remaining notes are on the crystal's structure and ground state.", "Sm is calculated as trivalent, with its 4f electrons held in the core, so their moment and levels are left out. Its PAW file is pslibrary's, regenerated with an added f projector that was set by agreement with VASP.", "Sm's empty 4f level may really lie below the conduction band, and narrow the gap.", "The gap in r²SCAN+rVV10 is typically 20 to 30% too narrow, by our tests.", "With spin–orbit coupling a gap in r²SCAN+rVV10 is usually too narrow, so it needn't be nearer the real one than the gap without.", "The ground state's values with spin–orbit coupling are our DFT code's without it, plus the changes that VASP finds in r²SCAN, since our DFT code can't add it with our PAW files that hold 4f electrons in the core."], "caution": "The crystal's structure or ground state is in some doubt; see the notes after the results.", "values": {"electron_mass_mₑ": 0.51, "electron_masses_by_direction_mₑ": {"along b": 0.42, "at 29° from the normal to the ab plane": 0.49, "at 7° from [10−1]": 0.69}, "electron_density_of_states_mass_mₑ": 1.1, "effective_density_of_conduction_states_at_300_K_per_cm3": 3e+19, "conduction_bottom_at": "zone-boundary point k = (1, 0, 0)", "distance_to_the_next_conduction_band_eV": 0.24, "hole_mass_mₑ": 0.8, "hole_masses_by_direction_mₑ": {"at 22° from [101]": 0.58, "along b": 0.63, "at 19° from [10−1]": 2.2}, "hole_density_of_states_mass_mₑ": 1.2, "effective_density_of_valence_states_at_300_K_per_cm3": 3.1e+19, "valence_top_at": "Γ", "distance_to_the_next_valence_band_eV": 0.0}, "structure": {"cell": {"a": 21.184, "b": 4.722, "c": 9.786, "beta": 105.99}, "sites": [["K", "2a", 0, 0, 0], ["K", "4i", 0.3316, 0, 0.6652], ["Sm", "2c", 0, 0, 0.5], ["Ac", "4i", 0.3359, 0, 0.1704], ["Te", "4i", 0.1556, 0, 0.588], ["Te", "4i", 0.1716, 0, 0.0729], ["Te", "4i", 0.498, 0, 0.2787]], "relaxed_in": "r²SCAN+rVV10", "starting_structure": "a calculated one from the Alexandria database"}, "ground_state": {"method": "r²SCAN+rVV10", "program": "our DFT code", "energy_above_hull_meV_per_atom": 9, "magnetic_order_without_4f_moments": "none"}, "notes_on_the_results": {"notes": ["The remaining notes are on the crystal's structure and ground state.", "The ground state's band edges weren't searched for again with spin–orbit coupling, so its gap with that may be too wide."]}, "run_times": {"this_property": ["Our DFT code, r²SCAN+rVV10 single point with band energies, 6 runs (12 atoms, 24 k-points): from 25 s (bands at 40 k-points) to 1.9 min (bands at 320 k-points) on 16 vCPUs (Intel Xeon), summing to 7.4 min.", "BoltzTraP2, band interpolation and Boltzmann transport (12 atoms, 7 bands, 676 irreducible k-points): 23 s on 4 vCPUs (AMD EPYC).", "Together these used 2.0 vCPU-hours."]}}